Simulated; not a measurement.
{"formula": "Ba2Fe3O8", "space_group": "P-1", "property": "electric field gradients and quadrupole couplings", "method": {"name": "r²SCAN+U (U = 2.5 eV on Fe)", "program": "dft", "known_error": "In our tests on 74 crystals, none a known magnet or with a U, 83 quadrupole couplings lay typically 10% from the measured ones, but small ones can be far off, and in four salts with nearly degenerate d orbitals Fe's Mössbauer splittings were mostly 1.6 to 3 times too large."}, "notes": ["The gradients are for atoms at rest. Vzz is the tensor's principal value of largest size. A coupling is the size of eQVzz/h, for the isotope's tabulated quadrupole moment Q (Stone, IAEA, INDC(NDS)-0833, 2021). A site's number counts its element's sites in the structure's order.", "The gradients are those of the magnetic state, whose order, uneven filling of the orbitals or slight distortion can give a site a gradient or an asymmetry that the structure's symmetry forbids. Where it makes a site's atoms differ, the largest is given. An NQR line leaves out the hyperfine field of that order, which would split it.", "The remaining notes are on the crystal's structure and ground state.", "In our tests on oxides, the gap in r²SCAN with a U missed measured ones by 0.5 eV on average, and was about as often too wide as too narrow.", "r²SCAN+U can choose the wrong magnetic order, or give one to a crystal that really has none.", "With a U, an order of the d orbitals can distort a crystal far more than it really does."], "caution": "The crystal's structure or ground state is in some doubt; see the notes after the results.", "structure": {"cell": {"a": 5.265, "b": 6.391, "c": 6.476, "alpha": 110.29, "beta": 112.62, "gamma": 94.62}, "sites": [["Ba", "2i", 0.2534, 0.7198, 0.4456], ["Fe", "1a", 0, 0, 0], ["Fe", "2i", 0.4206, 0.2716, 0.9681], ["O", "2i", 0.1019, 0.0242, 0.7617], ["O", "2i", 0.2507, 0.2878, 0.1844], ["O", "2i", 0.3051, 0.4718, 0.7899], ["O", "2i", 0.3613, 0.8746, 0.1546]], "relaxed_in": "r²SCAN+U (U = 2.5 eV on Fe)", "starting_structure": "a guess, made by putting other elements into a known structure and scaling its cell"}, "values": {"sites": {"Ba": {"Vzz_1e21_V_per_m2": 7.49, "asymmetry": 0.38, "isotope": "137Ba", "quadrupole_coupling_size_MHz": 42.7, "highest_NQR_line_MHz": 21.9}, "Fe1": {"Vzz_1e21_V_per_m2": -4.74, "asymmetry": 0.42}, "Fe2": {"Vzz_1e21_V_per_m2": -4.72, "asymmetry": 0.7}, "O1": {"Vzz_1e21_V_per_m2": -7.11, "asymmetry": 0.35, "Vzz_axis": "at 86° to its shortest bond (to Fe)", "isotope": "17O", "quadrupole_coupling_size_MHz": 4.4, "highest_NQR_line_MHz": 1.29}, "O2": {"Vzz_1e21_V_per_m2": -6.66, "asymmetry": 0.26, "Vzz_axis": "at 90° to its shortest bond (to Fe)", "isotope": "17O", "quadrupole_coupling_size_MHz": 4.12, "highest_NQR_line_MHz": 1.22}, "O3": {"Vzz_1e21_V_per_m2": -7.39, "asymmetry": 0.53, "Vzz_axis": "at 85° to its shortest bond (to Fe)", "isotope": "17O", "quadrupole_coupling_size_MHz": 4.57, "highest_NQR_line_MHz": 1.31}, "O4": {"Vzz_1e21_V_per_m2": 7.6, "asymmetry": 0.76, "Vzz_axis": "towards a neighbouring Fe", "isotope": "17O", "quadrupole_coupling_size_MHz": 4.7, "highest_NQR_line_MHz": 1.29}}}, "ground_state": {"method": "r²SCAN+U", "program": "dft", "energy_above_hull_meV_per_atom": 54, "magnetic_order": "antiferromagnetic"}, "notes_on_the_results": {"notes": ["By Löwdin's projections, O1's p orbital along the axis of Vzz holds 1.76 electrons, and the two across it 1.59 each on average; O3's p orbital along the axis of Vzz holds 1.78 electrons, and the two across it 1.60 each on average; O4's p orbital along the axis of Vzz holds 1.54 electrons, and the two across it 1.73 each on average. These counts move charge from anions to cations, so they compare only between sites with like neighbours, and to about 0.03 electron. In our tests an imbalance of under 0.2 electron followed the gradient poorly.", "The remaining notes are on the crystal's structure and ground state.", "The crystal's relaxation began in space group C2/m with 13 atoms in the primitive cell, and didn't keep that symmetry.", "The electrons with a U may settle in several states, and this is the lowest that a search found in this cell."]}, "run_times": {"this_property": ["r²SCAN+U single point with electric field gradients (26 atoms, 126 k-points, spin-polarised): 79 s on 16 vCPUs (Intel Xeon).", "r²SCAN+U single point (26 atoms, 126 k-points, spin-polarised): 65 s on 16 vCPUs (Intel Xeon).", "Together these used 38 vCPU-minutes."]}}